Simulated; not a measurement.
{"formula": "HfAu6Al", "space_group": "C2/m", "property": "relaxed structure and formation energy", "method": {"name": "r²SCAN", "program": "our DFT code", "known_error": "On alloys and other crystals with few anions or none in our tests, it missed measured formation enthalpies by 0.05 eV per atom and volumes by 1.5% on average. Its competing phases and elements may have used any of our builds. Put on one zero, their energies agreed within 0.13 meV per atom in nine of ten, but about one magnetic run in fifty ended in another state."}, "notes": ["A learned potential took the relaxation's first steps, and DFT finished it. No distortion of lower symmetry was looked for, except any that an order of spins or orbitals brings, so the crystal may be unstable against one.", "The values with spin–orbit coupling rest on a further run, with no atom moved. All the others leave it out. In our tests on six compounds, our DFT code and VASP differed by 0.01 eV per atom on average in the coupling's effect on the formation energy.", "The hull is built from a list of measured and predicted phases of these elements, in the same method. Most of those were relaxed by a learned potential and then loosely by DFT, which in a few left the potential's cell as it was.", "In our tests the cohesive energies of 22 transition metals missed by 0.4 eV per atom on average, and a compound carries its elements' errors in proportion.", "The states at the Fermi level are averaged over about 0.1 eV.", "A label such as Au1 counts that element's sites, in the structure's order.", "The formation energy is relative to hcp Hf, fcc Au and fcc Al.", "Our list of phases has no other structure of this formula, so none was compared."], "structure": {"cell": {"a": 9.125, "b": 4.26, "c": 7.903, "beta": 115.24}, "sites": [["Hf", "2a", 0, 0, 0], ["Au", "4i", 0.2337, 0, 0.375], ["Au", "4i", 0.2524, 0, 0.8696], ["Au", "4i", 0.4915, 0, 0.2572], ["Al", "2c", 0, 0, 0.5]], "relaxed_in": "r²SCAN", "before_relaxation": {"source": "a calculated one from the Alexandria database", "space_group": "C2/m", "cell": {"a": 9.221, "b": 4.315, "c": 7.902, "beta": 114.82}, "sites": [["Hf", "2a", 0, 0, 0], ["Au", "4i", 0.2304, 0, 0.3739], ["Au", "4i", 0.2535, 0, 0.8703], ["Au", "4i", 0.4909, 0, 0.2592], ["Al", "2c", 0, 0, 0.5]]}}, "values": {"formation_energy_eV_per_atom": -0.335, "energy_above_hull_meV_per_atom": 57, "cohesive_energy_eV_per_atom": 4.15, "band_gap_eV": 0.0, "states_at_fermi_level_per_eV_per_atom": 0.22, "unenhanced_sommerfeld_coefficient_mJ_per_K2_per_mol_of_atoms": 0.51, "density_g_per_cm3": 16.58, "volume_Å3_per_atom": 17.37, "magnetic_order": "none", "formation_energy_with_spin_orbit_eV_per_atom": -0.356, "band_gap_with_spin_orbit_eV": 0.0, "states_at_fermi_level_with_spin_orbit_per_eV_per_atom": 0.21, "dimensions_of_bonding": 3, "is_polar": false, "nearest_neighbours_Å": {"Au–Al": 2.71, "Hf–Au": 2.82}, "neighbours": {"Hf": "12 Au at 2.82 to 2.97 Å [cuboctahedron]", "Au1": "3 Al (1 at 2.71 and 2 at 3.06 Å), 1 Hf at 2.82 Å and 8 Au (2 at 2.83, 1 at 2.88 and 5 at 2.92 Å) [cuboctahedron]", "Au2": "1 Al at 2.85 Å, 3 Hf (1 at 2.90 and 2 at 2.95 Å) and 8 Au at 2.91 to 2.98 Å [cuboctahedron]", "Au3": "2 Al at 2.85 Å, 8 Au at 2.88 to 2.93 Å and 2 Hf at 2.97 Å [cuboctahedron]", "Al": "12 Au (2 at 2.71, 6 at 2.85 and 4 at 3.06 Å) [cuboctahedron]"}, "shortest_distances_of_other_pairs_Å": {"Hf–Al": 3.95}, "lowest_mixture_of_other_formulas": [{"formula": "HfAu4", "space_group": "Pnma", "share_of_atoms": 0.625, "formation_energy_eV_per_atom": -0.433, "structure_is_by_analogy": true}, {"formula": "Au7Al4", "space_group": "P2_1/m", "share_of_atoms": 0.25, "formation_energy_eV_per_atom": -0.349, "structure_is_from": "our own calculations"}, {"formula": "Au8Al3", "space_group": "R-3c", "share_of_atoms": 0.125, "formation_energy_eV_per_atom": -0.274, "structure_is_from": "the Materials Project"}], "energy_above_that_mixture_meV_per_atom": 57}, "notes_on_the_results": {"notes": ["No lower state came from starting with parallel or opposed spins."]}, "run_times": {"relaxation_and_ground_state": ["The learned potential PET-MAD, first guess at the structure, which DFT may not use (8 atoms): 14 s on 4 vCPUs (AMD EPYC).", "Our DFT code, r²SCAN single point, 7 runs (8 atoms): from 11 s (240 k-points, light settings) to 24 s (240 k-points, spin-polarised, light settings) on 4 vCPUs (AMD EPYC), summing to 1.9 min.", "Our DFT code, r²SCAN single point, 5 runs: from 12 s to 24 s (both of those: 16 atoms, 120 k-points, spin-polarised, light settings) on 16 vCPUs (AMD EPYC), summing to 76 s.", "Our DFT code, r²SCAN relaxation (8 atoms, 288 k-points, 6 steps): 16 s on 16 vCPUs (AMD EPYC).", "Our DFT code, r²SCAN single point with band energies (8 atoms, 375 k-points, bands at 432 k-points): 15 s on 16 vCPUs (AMD EPYC).", "Our DFT code, r²SCAN single point with density of states (8 atoms, 196 k-points, 1,568-point k-mesh for the density of states): 11 s on 16 vCPUs (AMD EPYC).", "Our DFT code, r²SCAN+SOC single point with density of states (8 atoms, 196 k-points, 1,568-point k-mesh for the density of states): 39 s on 16 vCPUs (AMD EPYC).", "Together these used 50 vCPU-minutes."]}}